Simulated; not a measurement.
{"formula": "FeGe", "space_group": "P6/mmm", "property": "shifts of the vibrations at Γ with pressure", "method": {"name": "harmonic modes at Γ, from force constants by displacements in r²SCAN, in cells with 2% less and more volume, with the shape and atoms relaxed, in the same magnetic order", "program": "The DFT code, with our own scripts for the modes and their slopes", "known_error": "In our only test on a metal, Sb, the slope was nearly twice the measured one, while in 14 insulators without moments, half of 62 measured slopes, all under 10 cm⁻¹ per GPa, were met within 0.4."}, "notes": ["A Grüneisen parameter is −d ln ν/d ln V, and a slope is that times the frequency over the bulk modulus, both at zero pressure and 0 K.", "In our tests, two codes' Grüneisen parameters differed by up to 0.15 for lines above 170 cm⁻¹, and mostly by up to 0.4 for those from 90 to 150, and none under 90 was compared. For a line near 90 cm⁻¹ that pressure softens fast, they were −5.9 and −4.4.", "In our tests on 20 non-magnetic metals in r²SCAN, 1.5 times the k-points along each axis changed the highest line's Grüneisen parameter by 3% or less in 18, and by 10 and 14% in the other two.", "The k-points can move a metal's low modes far: in our tests a denser mesh raised one by half in one metal, and made a large imaginary one real in another.", "The remaining notes are on the crystal's structure and ground state.", "r²SCAN puts the magnetic metals Cr, Fe and Co too low in energy beside many of their compounds, so one that has been made can seem unstable, most of all where that element is among its competing phases.", "r²SCAN can give a metal moments that are too large, or that the real one lacks, and can choose the wrong order."], "caution": "Some of these results are doubtful; see the notes after them.", "values": {"highest_mode_slope_cm-1_per_GPa": 6.9, "highest_mode_gruneisen_parameter": 2.62, "least_gruneisen_parameter_of_modes_from_50_cm-1": -0.1, "modes": [{"frequency_cm-1": 132, "symmetry": "A2u", "allowed_in": "infrared", "gruneisen_parameter": -0.1, "slope_cm-1_per_GPa": -0.1, "kinetic_energy_and_motion": "Ge 89%"}, {"frequency_cm-1": 135, "symmetry": "E1u", "allowed_in": "infrared", "gruneisen_parameter": 0.7, "slope_cm-1_per_GPa": 0.8, "kinetic_energy_and_motion": "Ge 80%, Fe 20%"}, {"frequency_cm-1": 170, "symmetry": "E2g", "allowed_in": "Raman", "gruneisen_parameter": 1.74, "slope_cm-1_per_GPa": 2.6, "kinetic_energy_and_motion": "Ge 100%"}, {"frequency_cm-1": 195, "symmetry": "E1u", "allowed_in": "infrared", "gruneisen_parameter": 2.02, "slope_cm-1_per_GPa": 3.4, "kinetic_energy_and_motion": "Fe 69%, Ge 31%"}, {"frequency_cm-1": 212, "symmetry": "E2u", "allowed_in": "neither Raman nor infrared", "gruneisen_parameter": 1.79, "slope_cm-1_per_GPa": 3.3, "kinetic_energy_and_motion": "Fe 100%; stretches Fe–Ge"}, {"frequency_cm-1": 217, "symmetry": "B1g", "allowed_in": "neither Raman nor infrared", "gruneisen_parameter": 2.06, "slope_cm-1_per_GPa": 3.9, "kinetic_energy_and_motion": "Ge 100%; stretches Fe–Ge"}, {"frequency_cm-1": 235, "symmetry": "B1u", "allowed_in": "neither Raman nor infrared", "gruneisen_parameter": 0.68, "slope_cm-1_per_GPa": 1.4, "kinetic_energy_and_motion": "Fe 100%"}, {"frequency_cm-1": 284, "symmetry": "E1u", "allowed_in": "infrared", "gruneisen_parameter": 1.93, "slope_cm-1_per_GPa": 4.8, "kinetic_energy_and_motion": "Fe 68%, Ge 32%; stretches Fe–Ge"}, {"frequency_cm-1": 299, "symmetry": "A2u", "allowed_in": "infrared", "gruneisen_parameter": 2.0, "slope_cm-1_per_GPa": 5.2, "kinetic_energy_and_motion": "Ge 55%, Fe 45%; stretches Fe–Ge"}, {"frequency_cm-1": 306, "symmetry": "B2u", "allowed_in": "neither Raman nor infrared", "gruneisen_parameter": 2.62, "slope_cm-1_per_GPa": 6.9, "kinetic_energy_and_motion": "Fe 100%"}], "bulk_modulus_GPa": 115, "percent_change_of_axes_for_1_percent_of_volume": {"a": 0.33, "c": 0.33}}, "measured": ["Measured: bulk modulus 135 GPa (hexagonal kagome parent cell, single crystal, high-pressure single-crystal XRD)."], "structure": {"cell": {"a": 4.986, "c": 4.087}, "sites": [["Fe", "3f", 0.5, 0, 0], ["Ge", "1a", 0, 0, 0], ["Ge", "2d", "1/3", "2/3", 0.5]], "relaxed_in": "r²SCAN", "starting_structure": "a calculated one from the Materials Project"}, "ground_state": {"method": "r²SCAN", "program": "dft", "energy_above_hull_meV_per_atom": 58, "magnetic_order": "antiferromagnetic", "kind_of_order_is_decided_in_this_method": false}, "notes_on_the_results": {"notes": ["If it's really a metal, free electrons largely hide the infrared lines.", "A separate calculation of its harmonic spectrum, by frozen waves, found no imaginary mode at its own wavevectors.", "The remaining notes are on the crystal's structure and ground state.", "The magnetic order is undecided, since the lowest states are too close to rank with confidence."]}, "run_times": {"this_property": ["r²SCAN relaxation in a fixed cell, 5 runs (12 atoms, 600 k-points, spin-polarised, 1 step): 9 to 16 s each on 16 vCPUs (AMD EPYC), summing to 69 s.", "r²SCAN finite-difference Γ-point phonons with their ground state, 3 runs (12 atoms, 600 k-points, spin-polarised): 9.3 to 9.6 min each on 16 vCPUs (AMD EPYC), summing to 28 min.", "Together these used 7.8 vCPU-hours."]}}